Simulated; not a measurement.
{"formula": "CsKPb2Cl6", "space_group": "R3", "property": "refractive index and optical absorption", "method": {"name": "r²SCAN+rVV10 by independent particles, moved to HSE06's gap, without excitons, local fields, phonons or spin–orbit coupling", "program": "dft", "known_error": "In our tests on 54 crystals with direct gaps over 1.2 eV, it missed the refractive index measured below the gap by 3% on average, while Abbe numbers were about a quarter too high, and absorption near the edge was often only half the measured."}, "notes": ["The onsets share the error of HSE06's gap. In our tests on 56 compounds of Tl, Pb or Bi, HSE06 without spin–orbit coupling missed the measured gap by 0.5 eV on average, and was usually too wide.", "If this is a halide perovskite, its gap with the coupling is far too narrow: in our tests by 0.5 eV with germanium, and in static cubic cells by 1.1 to 2.1 with tin and 1.5 with lead.", "Coordinates of k are in the reciprocal axes of the conventional cell.", "The remaining notes are on the crystal's structure and ground state.", "Without spin–orbit coupling, the gap in r²SCAN+rVV10 of a halide of Tl or Pb is typically about 10% too narrow.", "With spin–orbit coupling a gap in r²SCAN+rVV10 is usually too narrow, so it needn't be nearer the real one than the gap without."], "caution": "Some of these results are doubtful; see the notes after them.", "values": {"refractive_index_at_long_wavelengths": 1.88, "electronic_permittivity": 3.52, "refractive_index_at_589_nm": 1.95, "refractive_index_at_589_nm_by_polarisation": {"across c": 1.95, "along c": 1.93}, "birefringence_at_long_wavelengths": 0.023, "birefringence_at_589_nm": 0.025, "abbe_number": 16, "onset_of_direct_absorption_at_1_per_μm_eV": 3.61, "onset_above_band_gap_eV": 0.03, "onset_of_direct_absorption_at_10_per_μm_eV": 4.09, "direct_absorption_at_589_nm_per_μm": 0, "efficiency_of_an_ideal_solar_cell_0.5_μm_thick_by_direct_absorption_percent": 0.8}, "structure": {"cell": {"a": 7.867, "c": 18.864}, "sites": [["Cs", "3a", 0, 0, 0], ["K", "3a", 0, 0, 0.4754], ["Pb", "3a", 0, 0, 0.2534], ["Pb", "3a", 0, 0, 0.7588], ["Cl", "9b", 0.0161, 0.399, 0.5133], ["Cl", "9b", 0.0208, 0.5795, 0.0151]], "relaxed_in": "r²SCAN+rVV10", "starting_structure": "a calculated one from the Alexandria database"}, "ground_state": {"method": "r²SCAN+rVV10", "program": "dft", "energy_above_hull_meV_per_atom": 42, "magnetic_order": "none"}, "notes_on_the_results": {"notes": ["Every transition is moved up by 0.42 eV, which makes the least direct gap 3.60 eV, as in HSE06. The band gap in HSE06 is 3.57 eV, and without phonons nothing is absorbed between the two.", "The transition across r²SCAN+rVV10's least direct gap, at a point near k = (0.04, 0, 0.02), is allowed: its Kane energy 2|p|²/m is 2.40 eV, as a mean over polarisations (1.1 across c and 4.9 along c). Another strong transition lies only 0.09 eV higher, and isn't counted.", "The polarisations' onsets lie close together: their spread, from where one reaches 1 per μm to where all do, is 0.02 eV.", "Up to 11 eV, the mean ε₂, smoothed by 0.1 eV, has peaks of 3.1 at 5.2 eV, 4.6 at 6.1 eV and 3.0 at 9.1 eV.", "Spin–orbit coupling, which is left out, narrows the least direct gap by 1.19 eV, and may move the onsets by as much. The Abbe number would be lower, with the edge so near to blue light. A solar cell's efficiency could be far from this one."]}, "run_times": {"this_property": ["HSE06 single point with band energies (10 atoms, 16 k-points, bands at 2 k-points): 16 s on 16 vCPUs (Intel Xeon).", "r²SCAN+rVV10 single point with independent-particle optics (10 atoms, 4×4×4 k-mesh, 103 bands, k·p interpolation between the k-points): 38 s on 4 vCPUs (Intel Xeon).", "r²SCAN+rVV10 single point with independent-particle optics (10 atoms, 4×4×4 k-mesh, 1 k-point for the optics, 24 empty bands): 32 s on 4 vCPUs (Intel Xeon).", "Together these used 8.9 vCPU-minutes."]}}